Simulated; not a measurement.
{"material": "amorphous Al₀.₆Zr₀.₄O₁.₇ on Si", "family": "amorphous insulators on silicon, germanium and other cubic channels", "design": {"channel": "Si", "host": "Al", "guest": "Zr", "share": 0.4, "nitrogen": 0}, "what": "one cell of amorphous Al₀.₆Zr₀.₄O₁.₇", "formula": "Al24Zr16O68", "method": "Quenched from the melt with the learned potential PET-MAD, which also gave the vibrations, and relaxed with its cell in r²SCAN (our DFT code). The gap with vibrations is from one snapshot, so its difference from the gap at rest is noisy. A gap is at Γ. It passes over one filled level for every 20 anions, and up to as many empty ones that are spread over fewer than ten atoms. The optical permittivity is from r²SCAN in VASP.", "check_against_measurements": {"summary": "This method failed its check, against internal photoemission from one group on 12 channels and photoemission from seven groups on silicon. Between channels, a change in the insulator's conduction edge over the channel's valence edge was 0.68 eV off (root mean square), where 0.5 was allowed and predicting no change gives 0.70. A change of insulator was 0.69 eV off for electrons, against 0.64, and 0.87 for holes, against 0.92. Without silica, both were about twice as far off as predicting no change. Against internal photoemission, the conduction edges of insulators other than silica lay 0.5 eV too low on silicon, on average, and 0.5 eV too high on germanium. Barriers for holes were 0.7 eV too high on average, and Al₂O₃'s and HfO₂'s on silicon 0.9 to 2.3 eV too high. Nine of the alloy channels weren't compared, SiGe among them. The channel's gap, which the barrier for electrons subtracts, is unchecked, as are the density, the permittivity and the bonds.", "properties": {}}, "caveats": ["By our own rule, a cell is partly crystallised if its cations' strongest Bragg peak is over half a perfect crystal's. Glassy ones have 0.15 to 0.4 of it, and some lie between.", "The hybrid's gaps of these glasses can miss those of real films by about 2 eV either way. Silica's is 9.9 eV against a measured 8.9 (Afanas'ev and Stesmans, 2000)."], "quench_ps": 13.8, "partly_crystallised": false, "density_g_cm3": 4.076, "optical_permittivity_zz": 3.464, "gap_ev": {"r2scan": 4.524, "hse06": 5.57, "dielectric_dependent_pbe0": 6.715, "dielectric_dependent_pbe0_with_vibrations": 6.512}, "cations": {"Al": {"anions_around": 4.625, "median_bond_angstrom": 1.817}, "Zr": {"anions_around": 6.375, "median_bond_angstrom": 2.123}}, "largest_force_left_ev_angstrom": 0.049, "structure_from_learned_potential": {"lattice_angstrom": [[10.943, 0.0, 0.0], [0.0, 10.943, 0.0], [0.0, 0.0, 10.943]], "sites_fractional": [["Zr", 0.5697, 0.1622, 0.1582], ["Al", 0.8784, 0.0209, 0.7477], ["Zr", 0.1276, 0.8988, 0.3786], ["O", 0.7922, 0.8946, 0.7022], ["Al", 0.6347, 0.0413, 0.4261], ["O", 0.5503, 0.7206, 0.4224], ["Al", 0.2586, 0.6071, 0.2547], ["Zr", 0.4845, 0.4661, 0.1788], ["O", 0.6306, 0.818, 0.878], ["O", 0.4215, 0.6417, 0.228], ["O", 0.1633, 0.7301, 0.6558], ["Zr", 0.8488, 0.6552, 0.9431], ["O", 0.5409, 0.2836, 0.7195], ["O", 0.5406, 0.4547, 0.4877], ["O", 0.6391, 0.577, 0.2839], ["O", 0.8193, 0.2663, 0.0187], ["Zr", 0.1282, 0.5957, 0.9955], ["O", 0.0285, 0.7407, 0.9585], ["Al", 0.6701, 0.8611, 0.0497], ["Zr", 0.3775, 0.4399, 0.5934], ["Al", 0.6382, 0.5814, 0.4495], ["Al", 0.3671, 0.9752, 0.3099], ["O", 0.0048, 0.4112, 0.7213], ["O", 0.3504, 0.1946, 0.8852], ["Zr", 0.5362, 0.6554, 0.8914], ["O", 0.1019, 0.2148, 0.802], ["O", 0.4383, 0.542, 0.7576], ["Al", 0.7628, 0.5073, 0.2057], ["Al", 0.7065, 0.3766, 0.9557], ["O", 0.1608, 0.6631, 0.3692], ["O", 0.5696, 0.7256, 0.0753], ["O", 0.1761, 0.2131, 0.2746], ["O", 0.7002, 0.0934, 0.787], ["O", 0.7639, 0.4089, 0.5719], ["O", 0.3015, 0.834, 0.4059], ["Zr", 0.8424, 0.9501, 0.2789], ["O", 0.3134, 0.454, 0.277], ["Al", 0.7464, 0.1335, 0.9472], ["O", 0.1184, 0.2192, 0.5398], ["Al", 0.127, 0.8843, 0.6942], ["Zr", 0.2032, 0.3504, 0.1583], ["O", 0.59, 0.8698, 0.6218], ["O", 0.6262, 0.1856, 0.5004], ["O", 0.4928, 0.0104, 0.8085], ["O", 0.8608, 0.4763, 0.3273], ["Zr", 0.346, 0.402, 0.8969], ["Al", 0.2096, 0.1119, 0.8657], ["O", 0.7483, 0.6617, 0.5388], ["O", 0.8709, 0.6489, 0.766], ["O", 0.8596, 0.6188, 0.1418], ["O", 0.8254, 0.835, 0.0046], ["Al", 0.3788, 0.9015, 0.828], ["O", 0.4233, 0.0994, 0.2152], ["O", 0.2367, 0.6964, 0.1165], ["O", 0.3724, 0.2832, 0.476], ["O", 0.7558, 0.9342, 0.453], ["O", 0.1898, 0.9661, 0.2235], ["O", 0.4456, 0.8644, 0.2116], ["O", 0.2638, 0.0468, 0.4246], ["O", 0.9621, 0.8044, 0.3165], ["O", 0.1811, 0.4063, 0.973], ["Al", 0.1058, 0.0948, 0.1546], ["O", 0.3366, 0.6245, 0.5583], ["O", 0.3846, 0.7991, 0.9479], ["Al", 0.0077, 0.0989, 0.5265], ["Al", 0.5657, 0.7433, 0.2531], ["Al", 0.2385, 0.2001, 0.4268], ["O", 0.6995, 0.8411, 0.2191], ["O", 0.5964, 0.2381, 0.958], ["O", 0.3789, 0.3326, 0.0852], ["O", 0.2387, 0.5899, 0.8526], ["O", 0.0096, 0.9282, 0.7892], ["O", 0.4923, 0.9711, 0.4263], ["Al", 0.3879, 0.7619, 0.1032], ["Zr", 0.9788, 0.3144, 0.9169], ["Al", 0.1594, 0.6136, 0.5267], ["Zr", 0.4372, 0.8148, 0.5246], ["O", 0.6653, 0.4258, 0.107], ["O", 0.9582, 0.0127, 0.1429], ["O", 0.9813, 0.0482, 0.3766], ["O", 0.3987, 0.7866, 0.7176], ["O", 0.6615, 0.0269, 0.0403], ["O", 0.2434, 0.9722, 0.7763], ["O", 0.6912, 0.0878, 0.28], ["O", 0.7904, 0.3384, 0.8145], ["O", 0.1075, 0.5195, 0.1861], ["Al", 0.7367, 0.8219, 0.5688], ["Al", 0.131, 0.3287, 0.6656], ["Al", 0.5294, 0.2976, 0.4335], ["Zr", 0.7202, 0.26, 0.6607], ["O", 0.2839, 0.3531, 0.7273], ["O", 0.1493, 0.036, 0.9965], ["O", 0.19, 0.4547, 0.5554], ["O", 0.0657, 0.2406, 0.0758], ["O", 0.6864, 0.5461, 0.9082], ["O", 0.5492, 0.3121, 0.2774], ["Al", 0.6379, 0.9357, 0.7631], ["Al", 0.3028, 0.6582, 0.7223], ["O", 0.4459, 0.5312, 0.0006], ["O", 0.8869, 0.1329, 0.6294], ["Al", 0.5035, 0.1716, 0.8314], ["Zr", 0.9914, 0.9265, 0.9775], ["Zr", 0.9765, 0.611, 0.3032], ["Zr", 0.8868, 0.5295, 0.6346], ["O", 0.9618, 0.4977, 0.9596], ["O", 0.9957, 0.5988, 0.504], ["O", 0.078, 0.9535, 0.5603], ["O", 0.8915, 0.0739, 0.9033]]}, "structure_after_r2scan": {"lattice_angstrom": [[11.161, -0.124, -0.161], [-0.124, 10.623, -0.001], [-0.161, -0.001, 10.982]], "sites_fractional": [["Zr", 0.5795, 0.1719, 0.1562], ["Al", 0.8752, 0.022, 0.7482], ["Zr", 0.1315, 0.8874, 0.3758], ["O", 0.7893, 0.89, 0.7012], ["Al", 0.6389, 0.0428, 0.4182], ["O", 0.549, 0.7246, 0.4202], ["Al", 0.2837, 0.6507, 0.2814], ["Zr", 0.4751, 0.4638, 0.1858], ["O", 0.6326, 0.817, 0.8734], ["O", 0.4363, 0.6474, 0.2221], ["O", 0.1559, 0.7213, 0.6622], ["Zr", 0.853, 0.6507, 0.9455], ["O", 0.5435, 0.2818, 0.7161], ["O", 0.5335, 0.4581, 0.495], ["O", 0.6402, 0.5747, 0.2872], ["O", 0.8184, 0.2697, 0.028], ["Zr", 0.132, 0.6009, 0.0012], ["O", 0.0297, 0.7452, 0.9655], ["Al", 0.6769, 0.8612, 0.0471], ["Zr", 0.3703, 0.4432, 0.5922], ["Al", 0.6328, 0.5828, 0.4503], ["Al", 0.3699, 0.9727, 0.2873], ["O", 0.0023, 0.4072, 0.7161], ["O", 0.3506, 0.1975, 0.8896], ["Zr", 0.5449, 0.6483, 0.8901], ["O", 0.1046, 0.218, 0.81], ["O", 0.4359, 0.5571, 0.7537], ["Al", 0.7534, 0.4951, 0.2094], ["Al", 0.7053, 0.3733, 0.9606], ["O", 0.1498, 0.6681, 0.3717], ["O", 0.5763, 0.7245, 0.0692], ["O", 0.1816, 0.2115, 0.2855], ["O", 0.7112, 0.087, 0.7858], ["O", 0.7591, 0.4079, 0.5741], ["O", 0.3138, 0.8089, 0.3628], ["Zr", 0.8481, 0.9538, 0.2777], ["O", 0.3068, 0.4791, 0.2866], ["Al", 0.7507, 0.1355, 0.9455], ["O", 0.1273, 0.2042, 0.5491], ["Al", 0.1224, 0.8801, 0.6993], ["Zr", 0.1947, 0.3627, 0.1745], ["O", 0.5881, 0.8722, 0.6142], ["O", 0.6236, 0.1827, 0.5026], ["O", 0.4965, 0.0143, 0.8039], ["O", 0.8573, 0.4633, 0.3256], ["Zr", 0.3329, 0.4074, 0.9051], ["Al", 0.2092, 0.1136, 0.8736], ["O", 0.7461, 0.6611, 0.5383], ["O", 0.8677, 0.6461, 0.7685], ["O", 0.846, 0.6079, 0.1384], ["O", 0.8281, 0.8366, 0.0028], ["Al", 0.379, 0.9068, 0.8205], ["O", 0.4306, 0.1051, 0.2014], ["O", 0.2481, 0.6976, 0.1213], ["O", 0.3705, 0.2768, 0.4831], ["O", 0.7571, 0.936, 0.4495], ["O", 0.1923, 0.9661, 0.225], ["O", 0.4561, 0.8714, 0.1902], ["O", 0.2758, 0.0251, 0.43], ["O", 0.9618, 0.803, 0.3085], ["O", 0.1761, 0.409, 0.983], ["Al", 0.1076, 0.0983, 0.1615], ["O", 0.3266, 0.6287, 0.5533], ["O", 0.3906, 0.7908, 0.9317], ["Al", 0.0088, 0.0895, 0.53], ["Al", 0.5723, 0.7469, 0.249], ["Al", 0.2415, 0.184, 0.4373], ["O", 0.705, 0.8417, 0.2173], ["O", 0.5966, 0.2351, 0.9536], ["O", 0.3618, 0.3392, 0.0966], ["O", 0.2395, 0.5904, 0.8558], ["O", 0.007, 0.9312, 0.788], ["O", 0.4957, 0.9731, 0.4083], ["Al", 0.3995, 0.7567, 0.0886], ["Zr", 0.9771, 0.3104, 0.9222], ["Al", 0.1505, 0.6093, 0.5282], ["Zr", 0.4343, 0.8253, 0.5128], ["O", 0.6514, 0.4059, 0.1139], ["O", 0.9619, 0.014, 0.1443], ["O", 0.989, 0.0459, 0.3771], ["O", 0.3814, 0.8075, 0.6951], ["O", 0.6713, 0.0289, 0.0412], ["O", 0.2383, 0.9729, 0.7861], ["O", 0.6977, 0.0968, 0.2785], ["O", 0.7904, 0.3312, 0.8211], ["O", 0.0875, 0.5199, 0.1801], ["Al", 0.7329, 0.8236, 0.5655], ["Al", 0.1298, 0.3255, 0.6697], ["Al", 0.5238, 0.296, 0.4433], ["Zr", 0.7176, 0.2566, 0.6636], ["O", 0.2841, 0.3565, 0.7298], ["O", 0.1491, 0.0411, 0.0039], ["O", 0.1843, 0.4483, 0.5549], ["O", 0.0614, 0.2451, 0.088], ["O", 0.6899, 0.5383, 0.9143], ["O", 0.5396, 0.3133, 0.2886], ["Al", 0.6381, 0.9345, 0.7586], ["Al", 0.3016, 0.6643, 0.7237], ["O", 0.4499, 0.5294, 0.0002], ["O", 0.8906, 0.1293, 0.6258], ["Al", 0.4964, 0.1782, 0.8314], ["Zr", 0.9915, 0.9326, 0.978], ["Zr", 0.9713, 0.6028, 0.2984], ["Zr", 0.8862, 0.5295, 0.6336], ["O", 0.9661, 0.4989, 0.9562], ["O", 0.9908, 0.5948, 0.5014], ["O", 0.082, 0.9406, 0.5573], ["O", 0.8987, 0.088, 0.9023]]}, "run_times": ["r²SCAN and HSE06 on the channel's crystal in our DFT code (8 atoms): 26 s on 16 vCPUs (Intel Xeon).", "melt, quench and vibrations of the glass with PET-MAD, 6 runs (108 atoms): 985 to 3,198 s each on 4 vCPUs (AMD EPYC, Intel Xeon).", "r²SCAN relaxation of the glass in our DFT code, 6 runs (108 atoms): 69 to 282 s each on 16 vCPUs (AMD EPYC, Intel Xeon).", "levels of the glass in our DFT code, once with HSE06 and twice with dielectric-dependent PBE0, 6 runs (108 atoms): 236 to 320 s each on 16 vCPUs (AMD EPYC).", "melt and quench of the insulator on the channel with PET-MAD, 10 runs (231 atoms): 804 to 1,503 s each on 16 vCPUs (AMD EPYC, Intel Xeon).", "r²SCAN relaxation of the stack in our DFT code, 10 runs (231 atoms): 102 to 413 s each on 16 vCPUs (AMD EPYC, Intel Xeon)."]}